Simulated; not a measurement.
{"formula": "NiBr2", "space_group": "R-3m", "property": "electric field gradients and quadrupole couplings", "method": {"name": "r²SCAN+U+rVV10 (U = 2.4 eV on Ni)", "program": "our DFT code", "known_error": "In our tests on 74 crystals, none a known magnet or with a U, 83 quadrupole couplings lay typically 10% from the measured ones, but small ones can be far off, and in four salts with nearly degenerate d orbitals Fe's Mössbauer splittings were mostly 1.6 to 3 times too large."}, "notes": ["The gradients are for atoms at rest. Vzz is the tensor's principal value of largest size. A coupling is the size of eQVzz/h, for the isotope's tabulated quadrupole moment Q (Stone, IAEA, INDC(NDS)-0833, 2021).", "The gradient at Ni is less sure than the known error says. In our repeats of gradients over 0.3 × 10²¹ V/m² that passed our other checks, our DFT code's and VASP's sizes differed by over a quarter at 17 of 48 sites of Ni and 12 of 44 of Ir, against 4% of all others.", "The gradients are those of the magnetic state, whose order, uneven filling of the orbitals or slight distortion can give a site a gradient or an asymmetry that the structure's symmetry forbids. Where it makes a site's atoms differ, the largest is given. An NQR line leaves out the hyperfine field of that order, which would split it.", "The remaining notes are on the crystal's structure and ground state.", "In our tests on five chlorides and bromides, the gap in r²SCAN with a U was up to 1.5 eV too narrow.", "r²SCAN+U+rVV10 can choose the wrong magnetic order, or give one to a crystal that really has none."], "values": {"sites": {"Ni": {"Vzz_1e21_V_per_m2": 0.3, "asymmetry": 0.0, "isotope": "61Ni", "quadrupole_coupling_size_MHz": 1.17, "highest_NQR_line_MHz": 0.585}, "Br": {"Vzz_1e21_V_per_m2": -5.16, "asymmetry": 0.0, "Vzz_axis": "along c", "isotope": "79Br", "quadrupole_coupling_size_MHz": 38.5, "highest_NQR_line_MHz": 19.3}}}, "structure": {"cell": {"a": 3.658, "c": 18.377}, "sites": [["Ni", "3a", 0, 0, 0], ["Br", "6c", 0, 0, 0.2554]], "relaxed_in": "r²SCAN+U+rVV10 (U = 2.4 eV on Ni)", "starting_structure": "a measured one from the Crystallography Open Database"}, "ground_state": {"method": "r²SCAN+U+rVV10", "program": "our DFT code", "energy_above_hull_meV_per_atom": 0, "magnetic_order": "antiferromagnetic"}, "notes_on_the_results": {"notes": ["By Löwdin's projections, Br's p orbital along the axis of Vzz holds 1.86 electrons, and the two across it 1.81 each on average. These counts move charge from anions to cations, so they compare only between sites with like neighbours, and to about 0.03 electron. In our tests an imbalance of under 0.2 electron followed the gradient poorly."]}, "run_times": {"this_property": ["Our DFT code, r²SCAN+U+rVV10 single point with electric field gradients (6 atoms, 289 k-points, spin-polarised): 19 s on 4 vCPUs (AMD EPYC).", "Our DFT code, r²SCAN+U+rVV10 single point (6 atoms, 289 k-points, spin-polarised): 26 s on 4 vCPUs (AMD EPYC).", "Together these used 3.0 vCPU-minutes."]}}